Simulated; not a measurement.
{"formula": "Cs2AgF4", "space_group": "I4/mmm", "property": "relaxed structure and ground state", "method": {"name": "LDA", "program": "dft", "in_general": "The crystal is relaxed with density functional theory in a plane-wave PAW code, using LDA, the local density approximation, with spin. DFT starts from a learned potential's guess (PET-MAD or PET-OMat) where that lies near the starting structure, and from the starting structure too where the guess goes far. A few collinear magnetic orders are tried wherever a moment survives, and the relaxation keeps the starting symmetry unless such an order lowers it. All this is at 0 K, for perfectly ordered crystals, without zero-point energy, spin–orbit coupling, a Hubbard U or long-range dispersion forces.", "caveats": ["Its PAW files were made for PBE, and in tests two programs' LDA formation energies typically differed by 0.01 eV per atom, and by 0.02 in oxides.", "An early structure has it in I4/mmm. This is the accepted orthorhombic one, with long and short Ag–F bonds in each layer."]}, "structure": {"cell": {"a": 4.319, "c": 14.199}, "sites": [["Cs", "4e", 0, 0, 0.354], ["Ag", "2a", 0, 0, 0], ["F", "4c", 0, 0.5, 0], ["F", "4e", 0, 0, 0.1524]], "relaxed_in": "LDA", "starting_structure": "a calculated one from the Materials Project", "before_relaxation": {"space_group": "Cmce", "cell": {"a": 14.291, "b": 6.435, "c": 6.434}, "sites": [["Cs", "8d", 0.3566, 0, 0], ["Ag", "4a", 0, 0, 0], ["F", "8d", 0.1494, 0, 0], ["F", "8f", 0, 0.2325, 0.2307]]}}, "values": {"volume_Å3_per_atom": 18.92, "density_g_per_cm3": 5.64, "formation_energy_eV_per_atom": -2.281, "band_gap_eV": 0.0, "magnetic_order": "none"}, "notes_on_the_results": {"notes": ["Relaxed Cs₂AgF₄: space group I4/mmm, 7 atoms in the primitive cell, 18.92 Å³ per atom, 5.64 g/cm³", "The crystal began in space group Cmce with 14 atoms in the primitive cell, and ended within 0.03 Å of this higher symmetry.", "Neighbours: Cs has 9 F (1 at 2.86, 4 at 2.99 and 4 at 3.06 Å). Ag has 6 F at 2.16 Å [AgF₆ octahedron]. F1 has 2 Ag at 2.16 Å (180° apart) and 4 Cs at 2.99 Å. F2 has 1 Ag at 2.16 Å and 5 Cs (1 at 2.86 and 4 at 3.06 Å). The shortest Cs–Ag distance is 3.69 Å.", "DFT ends in this structure both from the starting structure and from a learned potential's guess.", "Formation energy: −2.281 eV per atom, from bcc Cs (space group Im-3m), fcc Ag (space group Fm-3m) and F₂ molecules.", "Magnetism: no moments.", "This is the lowest state found from nine collinear starts. On the structure relaxed from parallel spins, rougher runs with fewer k-points give the states these energies in meV per Ag, by the share of Ag–Ag pairs that are opposed: parallel (0.3 μB on Ag), −17.8; none at 4.34 Å and all at 7.69 Å (0.3 μB on Ag), −17.8; half at 4.34 Å and all at 7.69 Å (0.2 μB on Ag), −6.0; half at 4.34 Å and half at 7.69 Å (0.2 μB on Ag), −3.0; no moments, 0. With each relaxed and with the full k-points, the lowest of them loses its moments.", "Band gap (LDA): none, so it is a metal. The density of states at the Fermi level, averaged over about 0.1 eV, is 0.43 per eV per atom."]}, "run_times": {"this_calculation": ["LDA single point, 22 runs: from 8 s (14 atoms, 96 k-points, light settings) to 39 s (28 atoms, 48 k-points, spin-polarised, light settings) on 4 vCPUs, summing to 7.1 min.", "LDA single point, 4 runs (28 atoms, spin-polarised, light settings): from 9 s (36 k-points) to 32 s (50 k-points) on 16 vCPUs, summing to 68 s.", "LDA relaxation, 11 runs: from 9 s (14 atoms, 75 k-points, spin-polarised, 5 steps) to 3.6 min (28 atoms, 72 k-points, spin-polarised, 9 steps) on 16 vCPUs, summing to 7.8 min.", "LDA relaxation, 2 runs (14 atoms, 36 k-points, spin-polarised, 6 steps): 26 s each on 4 vCPUs (Intel Xeon).", "LDA relaxation, 7 runs: from 2.5 min (14 atoms, 320 k-points, 7 steps) to 28 min (28 atoms, 72 k-points, spin-polarised, 10 steps) on 16 vCPUs, summing to 68 min.", "LDA single point, 7 runs: from 53 s (14 atoms, 320 k-points) to 5.8 min (28 atoms, 192 k-points, spin-polarised) on 16 vCPUs, summing to 18 min.", "LDA single point with band energies (7 atoms, 400 k-points, bands at 304 k-points): 29 s on 4 vCPUs (Intel Xeon).", "Together these used 26 vCPU-hours."]}}